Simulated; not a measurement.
{"formula": "ZnS", "space_group": "P6_3mc", "property": "the elastic constants, and the bulk, shear and Young's moduli", "method": {"name": "small strains, starting from the crystal as relaxed in LAK", "program": "VASP 6.6.1", "run_in": "LAK", "as_run": ["VASP strained the relaxed crystal, in LAK."], "in_general": "The cell is strained slightly along each independent direction, its atoms are relaxed, and the elastic constants are read from the stresses, in the ground state's own method and magnetic order. The moduli are Hill's means for a dense polycrystal at 0 K. They say how a perfect crystal gives at first, and nothing of when it yields or breaks. Our DFT code, VASP or ABINIT gives the forces and stresses, and our own scripts fit the constants to them. Outside our DFT code they also relax the atoms, and they correct VASP's stress for its cutoff."}, "notes": ["VASP strained the relaxed crystal, in LAK."], "structure": {"cell": {"a": 3.853, "c": 6.335}, "sites": [["Zn", "2b", "1/3", "2/3", 0], ["S", "2b", "1/3", "2/3", 0.3735]], "relaxed_in": "LAK", "starting_structure": "a measured one from the Crystallography Open Database"}, "values": {"bulk_modulus_in_GPa": 79, "shear_modulus_in_GPa": 40, "Young's_modulus_in_GPa": 102}, "notes_on_the_results": {"notes": ["Elastic constants in GPa (atoms relaxed under strains of about 1%, x along a and y in the plane of a and b): C₁₁ = 139, C₁₂ = 58.3, C₁₃ = 40.7, C₃₃ = 154, C₄₄ = 32.1.", "A polycrystal, by Hill's mean: bulk modulus 79.2 GPa, shear modulus 39.6 GPa, Young's modulus 102 GPa, Poisson's ratio 0.29."]}, "run_times": {"this_calculation": ["The learned potential PET-OMat, finite-difference Hessian to precondition DFT's relaxation, 4 runs (4 atoms): 9 to 10 s each on 4 vCPUs (AMD EPYC), summing to 38 s.", "VASP, LAK relaxation in a fixed cell for the elastic constants, 2 runs (4 atoms, 320 k-points, 3 steps): 2.1 min each on 4 vCPUs (AMD EPYC).", "VASP, LAK relaxation in a fixed cell for the elastic constants, 2 runs (4 atoms, 320 k-points, 5 steps): 3.0 to 4.1 min each on 16 vCPUs.", "Together these used 2.2 vCPU-hours."]}}